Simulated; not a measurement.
{"formula": "ZnS", "space_group": "F-43m", "property": "point defect", "of": {"defect": "Ge on S's site"}, "method": {"name": "DD-RSH-CAM supercell at one k-point, with the atoms relaxed from where r²SCAN left them after a search in PBEsol, and corrected for its size, with r²SCAN's changes of energy in a larger supercell of 128 atoms", "program": "VASP 6.6.1, with our DFT code for the band gap and the permittivities, and pydefect 0.10.1 for the correction", "known_error": "This sort of defect wasn't checked systematically, but donors' levels deeper than 0.1 eV were 0.4 eV from measured ones on average, and anion vacancies' 0.2 eV; those tests had no larger supercell and no relaxation in the hybrid. This method failed a later check on impurities of many sorts, though it would have passed without the cases in Ge. It missed 6 of 24 measured levels, and we allowed at most a fifth. With each missed one put at a band edge, it was off by 19% of the gap on average, and a guess of mid-gap by 28%. That leaves out 82 more, which it hadn't settled or hadn't been run for. Of the 17 in hosts other than Ge it missed 3, and was off by 14%, against that guess's 25%."}, "notes": ["VASP then relaxed the perfect cell and eight of the defect's structures in DD-RSH-CAM, on the same lattice. The perfect cell's atoms hardly moved. The valence-band top is the perfect cell's highest level, moved by r²SCAN's step from its k-point to the true top, and the gap of 4.1 eV is DD-RSH-CAM's by our DFT code. DD-RSH-CAM's share of exact exchange falls from 100% at short range to 18% at long range, which is the inverse of the crystal's electronic permittivity, and is half way between at 0.4 Å.", "The remaining notes are on the crystal's structure and ground state.", "The gap in r²SCAN is typically 20 to 30% too narrow, by our tests."], "caution": "Some of these results are doubtful; see the notes after them.", "values": {"host_band_gap_eV": 4.09, "stable_charges": null, "transition_levels": [{"charges": "+4/+1", "above_valence_band_eV": null, "below_conduction_band_eV": null}, {"charges": "+1/0", "above_valence_band_eV": 1.86, "below_conduction_band_eV": 2.23}, {"charges": "0/-1", "above_valence_band_eV": 2.49, "below_conduction_band_eV": 1.6}, {"charges": "-1/-2", "above_valence_band_eV": 3.26, "below_conduction_band_eV": 0.82}], "capture_of_a_carrier": {"charge_before": 1, "captures": "electron", "zero_phonon_line_eV": 2.23, "relaxation_energy_eV": 0.67, "mean_phonon_energy_meV": 24, "huang_rhys_factor": 27.3, "classical_barrier_to_nonradiative_capture_eV": 0.91, "emission_peak_if_radiative_eV": 1.56, "emission_width_at_300_K_eV": 0.45}}, "structure": {"cell": {"a": 5.39}, "sites": [["Zn", "4a", 0, 0, 0], ["S", "4c", 0.25, 0.25, 0.25]], "relaxed_in": "r²SCAN", "starting_structure": "a measured one from the Crystallography Open Database"}, "ground_state": {"method": "r²SCAN", "program": "our DFT code", "energy_above_hull_meV_per_atom": 0, "magnetic_order": "none"}, "notes_on_the_results": {"notes": ["Charges from +4 to −2 were calculated, in a supercell of 54 atoms whose images lie 11.4 Å apart. There, at one mean-value k-point, away from Γ, VASP relaxed 25 defect structures with PBEsol, and then, with r²SCAN, the best at each charge that the defect held. A relaxation stops, often at its first step in the second functional, once it is predicted to gain under 4 meV more in the first or 8 meV in the second, and that gain is counted. One that runs out of steps may have up to 50 meV left. The size correction (after Kumagai and Oba) uses a static permittivity of 8.5.", "The study in r²SCAN has these doubts. The closed shell at a charge of +2 came out unstable beside a stable open one, from whose structure it wasn't started. So a lower form or spin of it may have been missed, and its energy and levels aren't settled. The hybrid started only from its structures, so a level beside a charge of +2 isn't settled here either.", "With r²SCAN, VASP also relaxed the states that are stable or nearly so in a larger supercell, of 128 atoms whose images lie 15.2 Å apart, and corrected them likewise. That changed their energies by −0.08 eV at +4, −0.05 eV at +3, +0.09 eV at +2, −0.04 eV at +1, +0.11 eV at 0, +0.08 eV at −1 and −0.11 eV at −2. DD-RSH-CAM wasn't run in that cell, and its energies at those charges are given the same changes. A still larger cell might move a level by up to as much again, either way.", "As the Fermi level rises through the gap, the defect's charge seems to go from +4 to +1, then 0, then −1, then −2. (+4/+1) isn't settled, and came out 1.00 eV above the valence-band top and 3.08 eV below the conduction-band bottom. It takes more than one electron at once (negative U), and there the charge +3 lies 0.05 eV higher and +2 lies 0.17 eV higher. (+1/0) lies 1.86 eV above the valence-band top and 2.23 eV below the conduction-band bottom. (0/−1) lies 2.49 eV above the valence-band top and 1.60 eV below the conduction-band bottom. (−1/−2) lies 3.26 eV above the valence-band top and 0.82 eV below the conduction-band bottom.", "Counting from the valence-band top, the study from r²SCAN's energies, in HSE06's gap of 3.4 eV, has (+4/+1) at 0.45 eV; (+1/0) at 1.26 eV; (0/−1) unsettled at 1.91 eV; (−1/−2) at 2.71 eV. That puts (+4/+1) 2.92 eV, (+1/0) 2.12 eV and (−1/−2) 0.66 eV below HSE06's conduction-band bottom. That study's energy at a charge of −1 isn't plain r²SCAN's, whose self-interaction tends to spread a carrier. The trapped hole's energy is taken from its orbital, as calculated in the same structure without that carrier. Not all of that study's levels are settled.", "At a charge of −2, it has 4 Zn at 2.29 Å, where S had 4 Zn at 2.33 Å. At a charge of −1, with one unpaired electron and 47% of the atoms' spin on one Ge, it has 4 Zn at 2.31 to 2.41 Å, where S had 4 Zn at 2.33 Å. At a charge of 0, with two unpaired electrons and 50% of the atoms' spin on one Ge, it has 4 Zn at 2.39 to 2.55 Å, where S had 4 Zn at 2.33 Å. At a charge of +1, with three unpaired electrons and 55% of the atoms' spin on one Ge, it has 4 Zn at 2.60 Å, where S had 4 Zn at 2.33 Å. At a charge of +4, it has 3 S at 2.39 Å, where S had 4 Zn at 2.33 Å (of which 4 Zn are now 2.94 to 4.65 Å away), and lies 1.9 Å off the site.", "At a charge of +2 it can rearrange, but the best such structure that was found misses being stable by 0.17 eV where it comes nearest: it has 3 Zn at 2.46 to 2.69 Å and 2 S at 2.51 Å, where S had 4 Zn at 2.33 Å (of which 1 Zn is now 4.05 Å away), and lies 1.3 Å off the site.", "The defect's own relaxation in DD-RSH-CAM gained 0.03 eV at +4, 0.04 eV at +3, 0.08 eV at +2, 0.02 eV at +1, 0.01 eV at 0, 0.01 eV at −1 and 0.01 eV at −2. With self-interaction taken out, the study in r²SCAN traps a hole 2.71 eV from the valence-band top, at a charge of −1. Methods can differ by half an eV or more on such a carrier, even on one structure.", "At a charge of +1 the defect can capture an electron from the conduction-band bottom, which frees 2.23 eV. The atoms then move, by 3.3 amu^½ Å in mass-weighted distance, and give 0.67 eV to phonons, so the emission peaks at 1.56 eV. Of that relaxation, 0.13 eV is the correction for the cell's size, mostly for the ions' polarisation beyond it. The motion and its forces are only those within the cell. By the forces that set off that motion, the phonons' mean energy is 24 meV, and so the Huang–Rhys factor is 27. That makes the band 0.30 eV wide at half its height in the cold, and 0.45 eV at 300 K. The two states' parabolas cross 0.91 eV up, which is the classical barrier to capture without light. Any error in DD-RSH-CAM's gap passes into these energies. Stiff modes rule the phonons' mean energy, so the Huang–Rhys factor is a lower bound. This hybrid's light wasn't checked against measurement.", "No charge more positive than +4 was calculated, though it may reach one, so a level may be missing. Each charge's spin was chosen at a k-point that splits degenerate levels, and in PBEsol unless another came close there, so a higher one may be the true one. Only the nearest neighbours are listed, so longer bonds may be left out.", "In r²SCAN another spin lay about as low at a charge of +1. The hybrid wasn't run with that spin, so such a charge may be more stable than it seems here.", "This defect has no settled list of stable charges in r²SCAN, HSE06 or DD-RSH-CAM, so the functionals aren't compared on those, or on whether it has donor or acceptor levels. Of the levels that can be compared, (+1/0) differs most: r²SCAN, HSE06 and DD-RSH-CAM put it 37%, 40% and 45% of the way up their gaps, and differ by 8% of the gap. Levels that aren't settled in r²SCAN, HSE06 or DD-RSH-CAM are left out of this comparison, and the functionals may differ more on those. These results aren't independent: each hybrid starts from r²SCAN's structures and spins and tries no other charge, and r²SCAN takes HSE06's band edges.", "Across a series of dopants on S's site in this crystal, r²SCAN, HSE06 and DD-RSH-CAM mostly agree on the trend of the levels that all three give as values. Among 5 dopants, 12 pairs of those levels have the same charges and lie at least 5% of the gap apart in some functional, and all three put 11 of these pairs in the same order. That leaves out any level that one of them doesn't settle, on which they may agree less."]}, "run_times": {"this_property": ["Our DFT code, r²SCAN DFPT permittivity and Born charges with their ground state (2 atoms, 7×7×7 k-mesh, further k-points of its own for the field's response): 6 s on 4 vCPUs (AMD EPYC).", "Our DFT code, RPA@r²SCAN dielectric matrix at one q-point with its ground state (2 atoms, 2×2×2 k-mesh, 351 empty bands, 150 eV screening cutoff): 2 s on 4 vCPUs (AMD EPYC).", "Our DFT code, DD-RSH-CAM single point (2 atoms, 6×6×6 k-mesh): 6 s on 16 vCPUs (AMD EPYC).", "Our DFT code, r²SCAN single point (2 atoms, 6×6×6 k-mesh): 4 s on 4 vCPUs (AMD EPYC).", "Our DFT code, HSE06 single point (2 atoms, 6×6×6 k-mesh): 4 s on 16 vCPUs (AMD EPYC).", "Our DFT code, r²SCAN single point with band energies (2 atoms, 432 k-points, bands at 4 k-points): 3 s on 4 vCPUs (AMD EPYC).", "Our DFT code, r²SCAN DFPT Γ-point phonons, permittivity and Born charges with their ground state (2 atoms, 7×7×7 k-mesh, further k-points of its own for the field's response): 7 s on 4 vCPUs (AMD EPYC).", "pydefect, finite-size charge corrections, 50 runs: 1 to 4 s each on 4 vCPUs, summing to 1.9 min.", "Its runs, timed or not, include those on the perfect crystal, and the semilocal search for the defect's structures."]}}